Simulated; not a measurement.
{"series": "Zr(cyclo[C(CH2)CHCHCHCH])(MeCp)* → Zr(MeCp)* + cyclo[C(CH2)CHCHCHCH]* (MeCp is methylcyclopentadienyl, C6H7), on the clean faces of conductors", "what_changes": "the face", "about": "These values are gathered from the members' own records, and the series may have further members that aren't given here. A pair of members is compared in the methods that have both. The methods disagree on it if two put it in opposite orders, each by more than any stated margin, and it's otherwise too close to tell if one is within that margin. Signs are counted likewise. A percentage is null where the mean size is within the margin. Agreement between methods doesn't show that they're right.", "quantities": [{"quantity": "the reaction's energy, in eV", "methods_and_checks": ["Plane-wave PAW DFT. rev-vdW-DF2 made the structures and vibrations, from starts that learned potentials proposed, and r²SCAN+rVV10, optB88-vdW and RPBE are single points on those structures. optB88-vdW is close kin to rev-vdW-DF2, so their agreement shows little, and RPBE has no dispersion, so it binds large fragments too weakly. A star marks what is adsorbed. Each fragment is alone in its cell on a clean face, where a film that grows is crowded and rough. Energies are electronic, with no zero-point energy unless they say so. Against 9 binding energies of H, O and small molecules on Ru, Rh and Ir, derived from measurements, the mean absolute error was 0.33 eV (29% of the mean size) in rev-vdW-DF2, 0.49 (43%) in r²SCAN+rVV10, 0.33 (29%) in optB88-vdW and 0.29 (25%) in RPBE. In rev-vdW-DF2, all of them were too strong. RPBE's error is mostly that of NH₃ and two alkanes, which it binds too weakly or not at all. In rev-vdW-DF2, 7 differences between them of over 0.2 eV (0.61 on average) were 25% off, and 100% had the right sign. So rev-vdW-DF2 missed our pass mark (0.2 eV and 25%, with differences under 50% off and 85% right in sign). Trends between faces are barely tested. No measured case had a halogen, a precursor or a large ligand, or was on Mo or a compound. In all 26 whole reactions that were checked against tabulated enthalpies (of metal halides, carbonyls and RuO₄), all four methods put the way from the gaseous precursor to the film too far uphill, by a mean 1.6 to 1.9 eV a molecule (47% to 57% of the mean size). Their spread doesn't show this error, and how it's shared among the steps is unknown."], "members": [{"member": "D0₂₃-ZrAl₃(110)", "rev-vdW-DF2": -0.57, "r²SCAN+rVV10": -0.55, "optB88-vdW": -0.56, "RPBE": -0.95}, {"member": "ZrSi₂(021)", "rev-vdW-DF2": -0.43, "r²SCAN+rVV10": -0.42, "optB88-vdW": -0.37, "RPBE": -0.47}], "agreement": {"margin": 0.05, "all methods but RPBE": {"on_each_member's_sign": {"agree": 2, "disagree": 0}, "on_each_pair's_order": {"agree": 1, "disagree": 0}}, "all methods": {"on_each_member's_sign": {"agree": 2, "disagree": 0}, "on_each_pair's_order": {"agree": 1, "disagree": 0}}, "r²SCAN+rVV10 against rev-vdW-DF2": {"on_each_member's_sign": {"agree": 2, "disagree": 0}, "on_each_pair's_order": {"agree": 1, "disagree": 0}, "mean_difference": 0.015, "mean_absolute_difference_as_percent_of_the_mean_size": 3.0, "mean_absolute_difference_in_changes_between_members_as_percent_of_their_mean_size": 7.1}, "optB88-vdW against rev-vdW-DF2": {"on_each_member's_sign": {"agree": 2, "disagree": 0}, "on_each_pair's_order": {"agree": 1, "disagree": 0}, "mean_difference": 0.035, "mean_absolute_difference_as_percent_of_the_mean_size": 7.0, "mean_absolute_difference_in_changes_between_members_as_percent_of_their_mean_size": 35.7}, "RPBE against rev-vdW-DF2": {"on_each_member's_sign": {"agree": 2, "disagree": 0}, "on_each_pair's_order": {"agree": 1, "disagree": 0}, "mean_difference": -0.21, "mean_absolute_difference_as_percent_of_the_mean_size": 42.0, "mean_absolute_difference_in_changes_between_members_as_percent_of_their_mean_size": 242.9}}}, {"quantity": "the barrier, as the rise from the reactants to the highest of them, the top and the products, in eV", "methods_and_checks": ["Plane-wave PAW DFT. rev-vdW-DF2 made the structures and vibrations, from starts that learned potentials proposed, and r²SCAN+rVV10, optB88-vdW and RPBE are single points on those structures. optB88-vdW is close kin to rev-vdW-DF2, so their agreement shows little, and RPBE has no dispersion, so it binds large fragments too weakly. A star marks what is adsorbed. Each fragment is alone in its cell on a clean face, where a film that grows is crowded and rough. Energies are electronic, with no zero-point energy unless they say so. Against 15 barriers of small molecules on Ru, Rh, Ir and NiAl, derived from measurements (three are those of functionals that match molecular beams, one of them RPBE), the mean absolute error was 0.41 eV (46% of the mean size) in rev-vdW-DF2, 0.50 (55%) in r²SCAN+rVV10, 0.35 (39%) in optB88-vdW and 0.16 (18%) in RPBE. On average rev-vdW-DF2 put the 7 from the gas 0.56 eV (77%) too low, the 5 splittings on the surface 0.29 eV (31%) too low and the 3 recombinations 0.28 eV (22%) too high. In rev-vdW-DF2, 29 differences between them of over 0.2 eV (0.87 on average) were 58% off, and 86% had the right sign. So rev-vdW-DF2 missed our pass mark (0.2 eV and 25%, with differences under 50% off and 85% right in sign). RPBE met it. Trends between faces are barely tested. No measured case had a halogen, a precursor or a large ligand, or was on Mo or a silicide. In all 26 whole reactions that were checked against tabulated enthalpies (of metal halides, carbonyls and RuO₄), all four methods put the way from the gaseous precursor to the film too far uphill, by a mean 1.6 to 1.9 eV a molecule (47% to 57% of the mean size). Their spread doesn't show this error, and how it's shared among the steps is unknown."], "members": [{"member": "D0₂₃-ZrAl₃(110)", "note": "On the lowest proposed path DFT couldn't converge this step's saddle, so the barrier is only an estimate, which may be too high or too low.", "rev-vdW-DF2": 0.79, "r²SCAN+rVV10": 0.94, "optB88-vdW": 0.71, "RPBE": 0.53}, {"member": "ZrSi₂(021)", "note": "On the lowest proposed path DFT couldn't converge this step's saddle, so the barrier is only an estimate, which may be too high or too low. ", "rev-vdW-DF2": 1.57, "r²SCAN+rVV10": 1.78, "optB88-vdW": 1.54, "RPBE": 1.45}], "agreement": {"margin": 0.05, "all methods but RPBE": {"on_each_member's_sign": {"agree": 2, "disagree": 0}, "on_each_pair's_order": {"agree": 1, "disagree": 0}}, "all methods": {"on_each_member's_sign": {"agree": 2, "disagree": 0}, "on_each_pair's_order": {"agree": 1, "disagree": 0}}, "r²SCAN+rVV10 against rev-vdW-DF2": {"on_each_member's_sign": {"agree": 2, "disagree": 0}, "on_each_pair's_order": {"agree": 1, "disagree": 0}, "mean_difference": 0.18, "mean_absolute_difference_as_percent_of_the_mean_size": 15.3, "mean_absolute_difference_in_changes_between_members_as_percent_of_their_mean_size": 7.7}, "optB88-vdW against rev-vdW-DF2": {"on_each_member's_sign": {"agree": 2, "disagree": 0}, "on_each_pair's_order": {"agree": 1, "disagree": 0}, "mean_difference": -0.055, "mean_absolute_difference_as_percent_of_the_mean_size": 4.7, "mean_absolute_difference_in_changes_between_members_as_percent_of_their_mean_size": 6.4}, "RPBE against rev-vdW-DF2": {"on_each_member's_sign": {"agree": 2, "disagree": 0}, "on_each_pair's_order": {"agree": 1, "disagree": 0}, "mean_difference": -0.19, "mean_absolute_difference_as_percent_of_the_mean_size": 16.1, "mean_absolute_difference_in_changes_between_members_as_percent_of_their_mean_size": 17.9}}}]}